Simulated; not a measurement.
{"formula": "MgCO3", "space_group": "R-3c", "property": "the elastic constants, and the bulk, shear and Young's moduli, in a hybrid", "method": {"name": "small strains in a hybrid, starting from the crystal as relaxed in PBE0", "program": "dft", "run_in": "PBE0", "as_run": ["The DFT code strained the relaxed crystal in PBE0. Its stresses are corrected for a coarse k-mesh by runs of r²SCAN."], "by_quantity": ["bulk modulus: PBE0, Hill's mean"], "in_general": "The crystal is strained slightly along each independent direction, in the hybrid that relaxed it and its own magnetic order. Each cell's atoms are relaxed on a coarse k-mesh, and r²SCAN's change of stress on a fine one corrects for that, except in a magnetic or correlated insulator, or where a strain nearly closes r²SCAN's gap. The moduli are Hill's means at 0 K. The DFT code relaxes the crystal and each strained cell's atoms, and gives the stresses. Our own scripts combine them and fit the constants."}, "notes": ["The DFT code strained the relaxed crystal in PBE0. Its stresses are corrected for a coarse k-mesh by runs of r²SCAN."], "structure": {"cell": {"a": 4.633, "c": 15.055}, "sites": [["Mg", "6b", 0, 0, 0], ["C", "6a", 0, 0, 0.25], ["O", "18e", 0.2759, 0, 0.25]], "relaxed_in": "PBE0", "starting_structure": "a measured one from the Crystallography Open Database"}, "values": {"bulk_modulus_in_GPa": 113, "shear_modulus_in_GPa": 69, "Young's_modulus_in_GPa": 172}, "notes_on_the_results": {"notes": ["Elastic constants in GPa (atoms relaxed under strains of about 1%, x along a and y in the plane of a and b): C₁₁ = 260, C₁₂ = 76.5, C₁₃ = 57.3, C₃₃ = 155, C₄₄ = 55.4, C₁₄ = 18.1.", "A polycrystal, by Hill's mean: bulk modulus 113 GPa, shear modulus 68.7 GPa, Young's modulus 172 GPa, Poisson's ratio 0.25.", "Held at the hybrid's lattice and not its own, and with its atoms relaxed, r²SCAN gives a bulk modulus of 115 GPa and a shear modulus of 70.5 GPa."]}, "run_times": {"this_calculation": ["r²SCAN relaxation in a fixed cell for the elastic constants (10 atoms, 200 k-points, 3 steps): 8 s on 4 vCPUs (AMD EPYC).", "r²SCAN relaxation in a fixed cell for the elastic constants, 4 runs (10 atoms, 200 k-points): from 6 s (4 steps) to 12 s (5 steps) on 16 vCPUs (AMD EPYC), summing to 35 s.", "PBE0 relaxation in a fixed cell for the elastic constants, 4 runs (10 atoms, 36 k-points, 3 steps): 27 to 50 s each on 16 vCPUs (AMD EPYC), summing to 2.5 min.", "r²SCAN single point for the elastic constants, 8 runs (10 atoms): from 2 s (36 k-points) to 4 s (200 k-points) on 4 vCPUs (AMD EPYC), summing to 24 s.", "Together these used 51 vCPU-minutes."]}}